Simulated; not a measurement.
{"material": "Ru₂Si on AlN(10-10)", "family": "contacts to nitride semiconductors", "design": {"semiconductor": "AlN", "face": "(10-10)", "contact": "Ru2Si"}, "name": "Ru₂Si on AlN(10-10)", "semiconductor": "AlN", "semiconductor_face": "(10-10)", "contact": "Ru2Si", "contact_structure": "Co₂Si type", "contact_space_group": "Pnma", "spin": "none, so any magnetic order is left out", "terminating_element": null, "segregated_element": null, "method": "Periodic cells of alternating semiconductor and contact, each with two interfaces and its own orientation of the contact, which takes the strain. The learned potential PET-MAD chose each cell's endings and arrangement. Our DFT code then relaxed all but the semiconductor's middle in r²SCAN (PAW, 480 eV). A barrier joins r²SCAN's Fermi level to the bulk's HSE06 band edges through the electrostatic potential in that middle, with spin–orbit coupling in the valence edge. It and the interface energy are means of the cell's two interfaces. The interface energy is against the bulk semiconductor and the strained contact, whose strain energy is the learned potential's, at the chemical potentials given, which are in the middle of any range that is left free, and against the pure element for any added atoms. That with no reservoir has each cell at the potentials that favour it least, of those that the two crystals allow. A relaxation has settled once its forces are under 0.12 eV/Å and the next step promises under 0.03 eV, or once they are under 0.35 eV/Å and two steps have gained under 0.03 eV.", "check_against_measurements": {"summary": "This method failed its comparison with measurements on such contacts. Against published electron barriers of 13 contacts on GaN and AlN, it was 1.16 eV off (root mean square), though studies of n-type and p-type layers differ by more than that among themselves. Within one study, the difference between two contacts was 1.00 eV off, which is worse than the 0.42 eV of predicting none. AlGaN₂, BN, most compounds and interface energies are unchecked. That comparison came before the search was made to favour stoichiometric faces, and a rerun of most of its cases was still worse than predicting none. The calculated gaps of GaN and AlN are 3.15 and 5.61 eV, against a measured 3.43 (Liu et al., MRS Proceedings) and 6.02 (Physical Review B 82, 075208, 2010). So these values are this method's, and aren't known to be a real contact's.", "properties": {}}, "notes": ["every interface is clean and at 0 K; the search lets the outer 3 to 4 Å of each crystal mix, which for a reactive metal can take up most or all of the contact, as that may be only 11 Å thick", "the search is short and can miss the lowest arrangement, and the barriers have no image lowering or band bending", "the k-mesh is shifted to leave out the zone's centre, so states at a band's very edge aren't sampled; a negative barrier means that the Fermi level lies in the band, and its size is rough", "VASP supplied the band edges' small steps from the k-mesh to the true extrema, and the spin–orbit shift", "in choosing the cells, any more or less N than a stoichiometric face has was priced at whichever end of the semiconductor's range of chemical potentials favours it least"], "electron_barrier_eV": 2.78, "hole_barrier_eV": 2.83, "hse06_band_gap_eV": 5.61, "interface_energy_J_per_m2": 2.12, "interface_energy_with_no_reservoir_J_per_m2": 2.62, "values_are": "means over the cells", "cells_without_a_result": 0, "barrier_standard_error_eV": 0.19, "barrier_standard_error_is": "from the 0.27 eV by which such a contact's cells usually scatter", "chemical_potentials_against_the_elements_eV": {"Al": -1.63, "N": -1.63, "Ru": -0.3, "Si": -0.6}, "cells": [{"contact_face": "(001)", "contact_strains_percent": [3.4, -5.5], "area_angstrom2": 61.8, "formula": "Al72N72Ru52Si33", "electron_barrier_eV": 2.71, "hole_barrier_eV": 2.9, "interface_energy_J_per_m2": 2.37, "rough_electron_barriers_at_the_semiconductors_upper_and_lower_faces_from_the_field_in_its_middle_eV": [2.82, 2.61], "k_mesh": [6, 2, 1], "largest_force_eV_per_angstrom": 0.065, "relaxation_settled": true, "thickest_mixed_layer_angstrom": 0.0, "contact_atoms": 85, "contact_atoms_over_3.6_angstrom_from_the_semiconductors": 68, "structure_from_the_learned_potential": {"lattice_angstrom": [[0.0, 4.974, 0.0], [-12.424, 0.0, 0.0], [-2.228, -1.575, 42.662]], "species": ["Ru", "Ru", "Ru", "Ru", "Ru", "Ru", "Si", "Si", "Si", "Ru", "Ru", "Si", "Si", "Ru", "Ru", "Si", "Si", "Si", "Al", "N", "N", "Al", "N", "N", "Al", "Al", "Al", "N", "Al", "N", "Al", "N", "N", "Al", "N", "N", "Al", "Al", "Al", "N", "Al", "N", "N", "N", "N", "Al", "N", "Al", "Al", "Al", "Al", "N", "Al", "N", "Al", "N", "Al", "N", "Al", "N", "Al", "N", "Al", "N", "Al", "N", "Al", "N", "Al", "N", "Al", "N", "Al", "N", "Al", "N", "Al", "N", "Al", "N", "Al", "N", "Al", "N", "Al", "N", "Al", "N", "Al", "N", "Al", "N", "Al", "N", "Al", "N", "Al", "N", "Al", "N", "Al", "N", "Al", "N", "Al", "N", "Al", "N", "Al", "N", "Al", "N", "Al", "N", "Al", "N", "Al", "N", "Al", "N", "Al", "N", "Al", "N", "Al", "N", "Al", "N", "Al", "N", "Al", "Al", "N", "Al", "Al", "N", "N", "N", "N", "Al", "N", "Al", "Al", "N", "Al", "N", "Al", "Al", "N", "N", "N", "Al", "N", "Al", "N", "N", "Al", "Al", "Al", "N", "N", "Al", "Si", "Ru", "Ru", "Ru", "Si", "Si", "Si", "Ru", "Si", "Ru", "Ru", "Si", "Si", "Ru", "Ru", "Ru", "Ru", "Ru", "Ru", "Si", "Si", "Si", "Ru", "Ru", "Ru", "Ru", "Ru", "Ru", "Si", "Si", "Si", "Ru", "Ru", "Ru", "Ru", "Ru", "Ru", "Si", "Si", "Si", "Ru", "Ru", "Ru", "Ru", "Ru", "Ru", "Si", "Si", "Si", "Ru", "Ru", "Ru", "Ru", "Ru", "Ru", "Si", "Si", "Si", "Ru", "Ru", "Ru", "Ru", "Ru", "Ru", "Si", "Si", "Si"], "cartesian_positions_angstrom": [[-0.019, 1.156, -16.025], [-4.184, 1.003, -15.918], [-8.222, 1.167, -15.808], [-4.328, 3.44, -15.262], [-0.088, 3.656, -15.27], [-8.308, 3.653, -15.105], [-10.424, 4.638, -14.74], [-6.232, 4.856, -14.52], [-2.331, 4.522, -14.496], [-2.033, 1.96, -14.288], [-10.481, 1.966, -14.191], [-0.1, 0.517, -13.629], [-8.442, 0.595, -13.452], [-6.545, 2.155, -13.391], [-4.255, 0.464, -13.31], [-0.048, 2.782, -13.045], [-3.731, 2.85, -12.88], [-8.774, 2.898, -12.868], [-6.183, 5.004, -11.322], [-0.016, 3.078, -11.282], [-6.223, 3.107, -11.249], [-0.006, 4.996, -11.2], [-9.246, 3.123, -11.171], [-3.179, 3.103, -11.166], [-3.155, 4.997, -11.159], [-9.244, 5.014, -11.112], [-10.849, 2.491, -10.367], [-10.856, 0.601, -10.353], [-1.598, 2.482, -10.354], [-1.568, 0.594, -10.346], [-4.739, 2.491, -10.287], [-4.694, 0.61, -10.271], [-7.706, 0.612, -10.27], [-7.677, 2.494, -10.275], [-10.872, 3.082, -8.584], [-1.556, 3.079, -8.574], [-10.866, 4.982, -8.511], [-1.561, 4.978, -8.511], [-4.677, 4.974, -8.481], [-4.674, 3.083, -8.507], [-7.74, 4.979, -8.48], [-7.756, 3.086, -8.502], [-12.424, 0.597, -7.647], [-9.322, 0.599, -7.634], [-3.103, 0.596, -7.63], [-0.002, 2.499, -7.643], [-6.21, 0.603, -7.59], [-9.318, 2.498, -7.627], [-3.11, 2.496, -7.625], [-6.212, 2.495, -7.587], [-6.211, 0.01, -5.802], [-6.212, 3.091, -5.818], [-3.106, 0.013, -5.82], [-3.103, 3.088, -5.843], [0.0, 0.015, -5.826], [0.0, 3.087, -5.856], [-9.318, 0.014, -5.821], [-9.323, 3.088, -5.844], [-7.765, 2.501, -4.931], [-7.765, 0.602, -4.931], [-4.659, 2.501, -4.931], [-4.659, 0.602, -4.931], [-1.553, 2.501, -4.931], [-1.553, 0.602, -4.931], [-10.871, 2.501, -4.931], [-10.871, 0.602, -4.931], [-4.659, 0.014, -3.138], [-4.659, 3.089, -3.138], [-1.553, 0.014, -3.138], [-1.553, 3.089, -3.138], [-10.871, 0.014, -3.138], [-10.871, 3.089, -3.138], [-7.765, 0.014, -3.138], [-7.765, 3.089, -3.138], [-6.212, 2.501, -2.242], [-6.212, 0.602, -2.242], [-3.106, 2.501, -2.242], [-3.106, 0.602, -2.242], [0.0, 2.501, -2.242], [0.0, 0.602, -2.242], [-9.318, 2.501, -2.242], [-9.318, 0.602, -2.242], [-3.106, 0.014, -0.448], [-3.106, 3.089, -0.448], [0.0, 0.014, -0.448], [0.0, 3.089, -0.448], [-9.318, 0.014, -0.448], [-9.318, 3.089, -0.448], [-6.212, 0.014, -0.448], [-6.212, 3.089, -0.448], [-4.659, 2.501, 0.448], [-4.659, 0.602, 0.448], [-1.553, 2.501, 0.448], [-1.553, 0.602, 0.448], [-10.871, 2.501, 0.448], [-10.871, 0.602, 0.448], [-7.765, 2.501, 0.448], [-7.765, 0.602, 0.448], [-1.553, 0.014, 2.242], [-1.553, 3.089, 2.242], [-10.871, 0.014, 2.242], [-10.871, 3.089, 2.242], [-7.765, 0.014, 2.242], [-7.765, 3.089, 2.242], [-4.659, 0.014, 2.242], [-4.659, 3.089, 2.242], [-3.106, 2.501, 3.138], [-3.106, 0.602, 3.138], [0.0, 2.501, 3.138], [0.0, 0.602, 3.138], [-9.318, 2.501, 3.138], [-9.318, 0.602, 3.138], [-6.212, 2.501, 3.138], [-6.212, 0.602, 3.138], [0.0, 0.014, 4.931], [0.0, 3.089, 4.931], [-9.318, 0.014, 4.931], [-9.318, 3.089, 4.931], [-6.212, 0.014, 4.931], [-6.212, 3.089, 4.931], [-3.106, 0.014, 4.931], [-3.106, 3.089, 4.931], [-1.555, 2.502, 5.82], [-1.557, 0.606, 5.824], [-10.869, 2.501, 5.806], [-10.869, 0.608, 5.814], [-7.761, 2.501, 5.829], [-7.762, 0.601, 5.842], [-4.66, 2.5, 5.835], [-4.662, 0.598, 5.851], [-10.861, 4.992, 7.585], [-1.572, 4.994, 7.604], [-10.864, 3.098, 7.601], [-7.748, 4.988, 7.633], [-4.666, 4.986, 7.651], [-1.558, 3.094, 7.628], [-7.754, 3.084, 7.641], [-4.661, 3.081, 7.651], [-12.419, 0.62, 8.454], [-12.409, 2.509, 8.469], [-9.323, 0.604, 8.503], [-9.326, 2.497, 8.487], [-3.1, 2.491, 8.522], [-3.106, 0.593, 8.547], [-6.209, 2.483, 8.537], [-6.215, 0.582, 8.591], [-0.035, 5.016, 10.203], [-9.295, 4.985, 10.279], [-12.387, 3.138, 10.287], [-9.333, 3.104, 10.298], [-3.088, 3.091, 10.359], [-3.105, 4.979, 10.364], [-6.209, 3.069, 10.384], [-6.218, 4.964, 10.432], [-1.522, 0.638, 11.094], [-10.888, 0.684, 11.089], [-7.795, 2.416, 11.115], [-1.514, 2.475, 11.127], [-4.638, 2.423, 11.165], [-7.82, 0.587, 11.199], [-4.637, 0.585, 11.231], [-10.85, 2.599, 11.255], [-11.242, 0.235, 12.722], [-1.03, 0.8, 13.168], [-8.43, 0.752, 13.359], [-4.369, 0.72, 13.396], [-0.302, 3.229, 13.423], [-8.15, 3.253, 13.521], [-4.512, 3.255, 13.626], [-10.426, 3.518, 14.003], [-6.412, 1.498, 14.462], [-2.307, 3.281, 14.651], [-6.405, 4.134, 14.773], [-10.342, 1.0, 14.885], [-2.51, 0.811, 14.915], [0.041, 2.154, 15.513], [-8.386, 2.262, 15.669], [-4.56, 2.237, 15.735], [-0.216, 4.69, 15.889], [-8.682, 4.708, 16.08], [-4.215, 4.711, 16.174], [-2.191, 3.759, 17.044], [-6.423, 3.502, 17.073], [-10.634, 3.629, 16.896], [-2.213, 1.411, 17.137], [-6.48, 1.08, 17.136], [-10.559, 1.275, 17.29], [-0.172, 3.0, 18.183], [-4.319, 2.99, 18.306], [-8.512, 2.968, 18.243], [-0.215, 0.583, 18.336], [-4.316, 0.62, 18.436], [-8.503, 0.565, 18.467], [-2.246, 4.564, 19.298], [-6.43, 4.484, 19.304], [-10.549, 4.486, 19.319], [-2.25, 2.066, 19.883], [-6.43, 2.002, 19.855], [-10.54, 2.003, 19.914], [-0.176, 3.085, 20.69], [-4.36, 3.052, 20.785], [-8.465, 3.056, 20.754], [-0.188, 0.471, 20.911], [-4.334, 0.459, 20.922], [-8.489, 0.456, 20.964], [-2.262, 3.766, 21.967], [-6.41, 3.769, 21.974], [-10.541, 3.746, 21.984], [-2.272, 1.159, 22.146], [-6.41, 1.167, 22.154], [-10.54, 1.136, 22.236], [-0.188, 2.217, 22.98], [-4.364, 2.178, 23.046], [-8.459, 2.2, 23.049], [-0.177, 4.72, 23.58], [-4.332, 4.669, 23.615], [-8.498, 4.694, 23.624], [-2.264, 3.645, 24.425], [-6.447, 3.576, 24.419], [-10.525, 3.682, 24.501], [-2.25, 1.314, 24.61], [-6.414, 1.204, 24.697], [-10.532, 1.299, 24.706], [-0.158, 2.967, 25.619], [-4.381, 2.944, 25.722], [-8.495, 2.93, 25.741], [-0.137, 0.603, 25.973], [-4.333, 0.587, 25.913], [-8.464, 0.583, 25.998]]}, "structure_relaxed_in_r2scan": {"lattice_angstrom": [[0.0, 4.974, 0.0], [-12.424, 0.0, 0.0], [-2.372, -1.522, 42.749]], "species": ["Ru", "Ru", "Ru", "Ru", "Ru", "Ru", "Si", "Si", "Si", "Ru", "Ru", "Si", "Si", "Ru", "Ru", "Si", "Si", "Si", "Al", "N", "N", "Al", "N", "N", "Al", "Al", "Al", "N", "Al", "N", "Al", "N", "N", "Al", "N", "N", "Al", "Al", "Al", "N", "Al", "N", "N", "N", "N", "Al", "N", "Al", "Al", "Al", "Al", "N", "Al", "N", "Al", "N", "Al", "N", "Al", "N", "Al", "N", "Al", "N", "Al", "N", "Al", "N", "Al", "N", "Al", "N", "Al", "N", "Al", "N", "Al", "N", "Al", "N", "Al", "N", "Al", "N", "Al", "N", "Al", "N", "Al", "N", "Al", "N", "Al", "N", "Al", "N", "Al", "N", "Al", "N", "Al", "N", "Al", "N", "Al", "N", "Al", "N", "Al", "N", "Al", "N", "Al", "N", "Al", "N", "Al", "N", "Al", "N", "Al", "N", "Al", "N", "Al", "N", "Al", "N", "Al", "N", "Al", "Al", "N", "Al", "Al", "N", "N", "N", "N", "Al", "N", "Al", "Al", "N", "Al", "N", "Al", "Al", "N", "N", "N", "Al", "N", "Al", "N", "N", "Al", "Al", "Al", "N", "N", "Al", "Si", "Ru", "Ru", "Ru", "Si", "Si", "Si", "Ru", "Si", "Ru", "Ru", "Si", "Si", "Ru", "Ru", "Ru", "Ru", "Ru", "Ru", "Si", "Si", "Si", "Ru", "Ru", "Ru", "Ru", "Ru", "Ru", "Si", "Si", "Si", "Ru", "Ru", "Ru", "Ru", "Ru", "Ru", "Si", "Si", "Si", "Ru", "Ru", "Ru", "Ru", "Ru", "Ru", "Si", "Si", "Si", "Ru", "Ru", "Ru", "Ru", "Ru", "Ru", "Si", "Si", "Si", "Ru", "Ru", "Ru", "Ru", "Ru", "Ru", "Si", "Si", "Si"], "cartesian_positions_angstrom": [[0.139, 1.186, -16.094], [-3.93, 0.716, -16.079], [-8.117, 1.179, -15.792], [-4.498, 3.074, -15.068], [-0.034, 3.682, -15.328], [-8.239, 3.652, -15.052], [-10.356, 4.664, -14.818], [-6.219, 4.887, -14.505], [-2.35, 4.342, -14.675], [-1.91, 1.899, -14.379], [-10.433, 1.979, -14.259], [-0.04, 0.5, -13.655], [-8.5, 0.565, -13.402], [-6.626, 2.004, -13.306], [-4.146, 0.531, -13.519], [0.003, 2.799, -13.099], [-3.519, 2.766, -12.854], [-8.816, 2.911, -12.844], [-6.172, 5.052, -11.32], [-0.012, 3.077, -11.306], [-6.223, 3.146, -11.232], [-0.015, 4.997, -11.234], [-9.259, 3.121, -11.133], [-3.168, 3.146, -11.161], [-3.216, 5.064, -11.247], [-9.239, 5.012, -11.105], [-10.86, 2.484, -10.375], [-10.871, 0.598, -10.348], [-1.589, 2.493, -10.371], [-1.583, 0.608, -10.372], [-4.744, 2.522, -10.292], [-4.696, 0.645, -10.234], [-7.71, 0.627, -10.24], [-7.674, 2.507, -10.278], [-10.88, 3.082, -8.577], [-1.554, 3.088, -8.577], [-10.874, 4.984, -8.528], [-1.572, 4.991, -8.552], [-4.676, 4.995, -8.486], [-4.671, 3.103, -8.494], [-7.739, 4.989, -8.48], [-7.757, 3.096, -8.485], [-12.434, 0.598, -7.651], [-9.331, 0.599, -7.627], [-3.097, 0.606, -7.623], [-0.007, 2.501, -7.652], [-6.21, 0.612, -7.575], [-9.323, 2.5, -7.634], [-3.108, 2.504, -7.636], [-6.211, 2.503, -7.59], [-6.211, 0.012, -5.806], [-6.212, 3.094, -5.808], [-3.104, 0.016, -5.829], [-3.101, 3.089, -5.838], [-0.003, 0.016, -5.839], [-0.0, 3.086, -5.852], [-9.319, 0.014, -5.828], [-9.324, 3.088, -5.837], [-7.765, 2.501, -4.931], [-7.765, 0.602, -4.931], [-4.659, 2.501, -4.931], [-4.659, 0.602, -4.931], [-1.553, 2.501, -4.931], [-1.553, 0.602, -4.931], [-10.871, 2.501, -4.931], [-10.871, 0.602, -4.931], [-4.659, 0.014, -3.138], [-4.659, 3.089, -3.138], [-1.553, 0.014, -3.138], [-1.553, 3.089, -3.138], [-10.871, 0.014, -3.138], [-10.871, 3.089, -3.138], [-7.765, 0.014, -3.138], [-7.765, 3.089, -3.138], [-6.212, 2.501, -2.242], [-6.212, 0.602, -2.242], [-3.106, 2.501, -2.242], [-3.106, 0.602, -2.242], [0.0, 2.501, -2.242], [0.0, 0.602, -2.242], [-9.318, 2.501, -2.242], [-9.318, 0.602, -2.242], [-3.106, 0.014, -0.448], [-3.106, 3.089, -0.448], [0.0, 0.014, -0.448], [0.0, 3.089, -0.448], [-9.318, 0.014, -0.448], [-9.318, 3.089, -0.448], [-6.212, 0.014, -0.448], [-6.212, 3.089, -0.448], [-4.659, 2.501, 0.448], [-4.659, 0.602, 0.448], [-1.553, 2.501, 0.448], [-1.553, 0.602, 0.448], [-10.871, 2.501, 0.448], [-10.871, 0.602, 0.448], [-7.765, 2.501, 0.448], [-7.765, 0.602, 0.448], [-1.553, 0.014, 2.242], [-1.553, 3.089, 2.242], [-10.871, 0.014, 2.242], [-10.871, 3.089, 2.242], [-7.765, 0.014, 2.242], [-7.765, 3.089, 2.242], [-4.659, 0.014, 2.242], [-4.659, 3.089, 2.242], [-3.106, 2.501, 3.138], [-3.106, 0.602, 3.138], [0.0, 2.501, 3.138], [0.0, 0.602, 3.138], [-9.318, 2.501, 3.138], [-9.318, 0.602, 3.138], [-6.212, 2.501, 3.138], [-6.212, 0.602, 3.138], [0.0, 0.014, 4.931], [0.0, 3.089, 4.931], [-9.318, 0.014, 4.931], [-9.318, 3.089, 4.931], [-6.212, 0.014, 4.931], [-6.212, 3.089, 4.931], [-3.106, 0.014, 4.931], [-3.106, 3.089, 4.931], [-1.556, 2.498, 5.824], [-1.558, 0.602, 5.818], [-10.869, 2.496, 5.81], [-10.869, 0.604, 5.806], [-7.761, 2.496, 5.834], [-7.761, 0.596, 5.836], [-4.661, 2.497, 5.844], [-4.662, 0.594, 5.849], [-10.864, 4.981, 7.584], [-1.577, 4.985, 7.606], [-10.864, 3.087, 7.596], [-7.749, 4.976, 7.636], [-4.67, 4.977, 7.66], [-1.563, 3.085, 7.622], [-7.754, 3.073, 7.639], [-4.665, 3.071, 7.654], [-12.423, 0.609, 8.438], [-12.414, 2.498, 8.475], [-9.324, 0.59, 8.485], [-9.326, 2.483, 8.494], [-3.103, 2.48, 8.537], [-3.109, 0.584, 8.539], [-6.212, 2.471, 8.558], [-6.22, 0.571, 8.586], [-0.041, 4.996, 10.2], [-9.302, 4.966, 10.271], [-12.389, 3.125, 10.266], [-9.333, 3.087, 10.29], [-3.089, 3.081, 10.352], [-3.105, 4.968, 10.37], [-6.218, 3.053, 10.39], [-6.232, 4.951, 10.444], [-1.522, 0.634, 11.074], [-10.897, 0.656, 11.042], [-7.804, 2.397, 11.145], [-1.507, 2.467, 11.137], [-4.638, 2.416, 11.192], [-7.837, 0.576, 11.183], [-4.645, 0.578, 11.204], [-10.862, 2.569, 11.23], [-11.165, 0.279, 12.719], [-0.979, 0.845, 13.166], [-8.543, 0.791, 13.392], [-4.425, 0.747, 13.387], [-0.298, 3.227, 13.415], [-8.183, 3.289, 13.529], [-4.459, 3.273, 13.615], [-10.45, 3.534, 14.031], [-6.424, 1.519, 14.443], [-2.26, 3.312, 14.711], [-6.404, 4.114, 14.722], [-10.377, 0.988, 14.95], [-2.529, 0.841, 14.872], [0.065, 2.212, 15.554], [-8.382, 2.297, 15.681], [-4.546, 2.272, 15.732], [-0.18, 4.755, 15.906], [-8.634, 4.744, 16.103], [-4.225, 4.748, 16.14], [-2.194, 3.815, 17.08], [-6.408, 3.572, 17.041], [-10.6, 3.687, 16.918], [-2.222, 1.438, 17.121], [-6.484, 1.143, 17.126], [-10.537, 1.311, 17.338], [-0.157, 3.024, 18.181], [-4.315, 3.027, 18.304], [-8.491, 3.01, 18.272], [-0.218, 0.597, 18.319], [-4.27, 0.641, 18.385], [-8.501, 0.595, 18.485], [-2.212, 4.642, 19.318], [-6.404, 4.563, 19.28], [-10.563, 4.546, 19.352], [-2.235, 2.148, 19.862], [-6.433, 2.079, 19.844], [-10.524, 2.068, 19.936], [-0.166, 3.147, 20.704], [-4.33, 3.111, 20.787], [-8.46, 3.089, 20.795], [-0.166, 0.547, 20.938], [-4.333, 0.544, 20.872], [-8.48, 0.513, 20.982], [-2.271, 3.83, 21.978], [-6.388, 3.812, 21.905], [-10.507, 3.757, 22.038], [-2.286, 1.233, 22.123], [-6.386, 1.21, 22.199], [-10.519, 1.174, 22.272], [-0.223, 2.265, 22.99], [-4.374, 2.229, 23.07], [-8.387, 2.222, 23.102], [-0.109, 4.759, 23.566], [-4.335, 4.739, 23.562], [-8.473, 4.718, 23.634], [-2.174, 3.722, 24.417], [-6.425, 3.607, 24.303], [-10.48, 3.757, 24.601], [-2.24, 1.342, 24.598], [-6.402, 1.236, 24.862], [-10.52, 1.349, 24.695], [-0.132, 3.046, 25.64], [-4.247, 3.076, 25.597], [-8.478, 3.007, 25.821], [-0.128, 0.671, 25.973], [-4.308, 0.68, 25.925], [-8.507, 0.6, 26.007]]}}, {"contact_face": "(001)", "contact_strains_percent": [5.1, -7.0], "area_angstrom2": 61.8, "formula": "Al72N72Ru42Si27", "electron_barrier_eV": 2.85, "hole_barrier_eV": 2.76, "interface_energy_J_per_m2": 1.86, "rough_electron_barriers_at_the_semiconductors_upper_and_lower_faces_from_the_field_in_its_middle_eV": [2.78, 2.92], "k_mesh": [4, 4, 1], "largest_force_eV_per_angstrom": 0.095, "relaxation_settled": true, "thickest_mixed_layer_angstrom": 0.0, "contact_atoms": 69, "contact_atoms_over_3.6_angstrom_from_the_semiconductors": 49, "structure_from_the_learned_potential": {"lattice_angstrom": [[6.212, 0.0, 0.0], [0.0, 9.947, 0.0], [-2.24, -1.47, 39.386]], "species": ["Ru", "Ru", "Ru", "Ru", "Ru", "Ru", "Si", "Si", "Si", "Ru", "Ru", "Ru", "Si", "Si", "Ru", "Ru", "Ru", "Si", "Si", "Al", "N", "Al", "Al", "N", "Al", "N", "N", "N", "Al", "N", "Al", "N", "N", "Al", "Al", "Al", "N", "Al", "N", "N", "Al", "Al", "N", "N", "N", "N", "N", "Al", "Al", "Al", "Al", "Al", "N", "Al", "N", "Al", "N", "Al", "N", "Al", "N", "Al", "N", "Al", "N", "Al", "N", "Al", "N", "Al", "N", "Al", "N", "Al", "N", "Al", "N", "Al", "N", "Al", "N", "Al", "N", "Al", "N", "Al", "N", "Al", "N", "Al", "N", "Al", "N", "Al", "N", "Al", "N", "Al", "N", "Al", "N", "Al", "N", "Al", "N", "Al", "N", "Al", "N", "Al", "N", "Al", "N", "Al", "N", "Al", "N", "Al", "N", "Al", "N", "Al", "N", "Al", "N", "Al", "N", "Al", "N", "Al", "N", "Al", "Al", "Al", "Al", "N", "N", "N", "N", "N", "N", "Al", "Al", "N", "Al", "Al", "N", "Al", "Al", "N", "Al", "N", "N", "Al", "N", "N", "Al", "N", "N", "N", "Al", "Al", "Al", "Si", "Si", "Si", "Ru", "Ru", "Ru", "Si", "Si", "Ru", "Ru", "Ru", "Si", "Si", "Si", "Ru", "Ru", "Ru", "Ru", "Ru", "Ru", "Si", "Si", "Si", "Ru", "Ru", "Ru", "Ru", "Ru", "Ru", "Si", "Si", "Si", "Ru", "Ru", "Ru", "Ru", "Ru", "Ru", "Si", "Si", "Si", "Ru", "Ru", "Ru", "Ru", "Ru", "Ru", "Si", "Si", "Si"], "cartesian_positions_angstrom": [[1.022, 5.026, -16.288], [5.557, 7.824, -16.067], [3.353, 1.265, -15.915], [3.476, 6.286, -15.786], [1.154, 9.774, -15.599], [5.408, 2.816, -15.519], [1.374, 7.258, -15.018], [3.657, 4.026, -14.416], [5.413, 0.527, -14.494], [1.601, 2.816, -14.53], [3.604, 8.98, -14.406], [5.854, 5.114, -14.013], [4.459, 6.893, -13.75], [1.778, 0.526, -13.503], [2.119, 5.564, -13.528], [0.188, 8.362, -13.303], [3.811, 1.811, -13.206], [5.994, 2.969, -12.958], [2.467, 7.779, -12.71], [6.209, 5.065, -11.324], [3.179, 3.019, -11.257], [3.086, 4.909, -11.264], [3.139, 0.126, -11.182], [0.028, 3.121, -11.21], [0.035, 9.902, -11.138], [6.188, 8.067, -11.128], [3.015, 8.155, -11.094], [4.63, 5.577, -10.39], [1.607, 2.512, -10.363], [1.536, 5.558, -10.329], [4.625, 7.469, -10.33], [1.559, 0.631, -10.3], [4.712, 0.605, -10.303], [4.687, 2.499, -10.316], [1.481, 7.449, -10.218], [4.656, 4.988, -8.546], [1.564, 3.079, -8.554], [1.545, 4.966, -8.515], [4.643, 8.045, -8.528], [4.675, 3.093, -8.537], [1.556, 9.965, -8.486], [4.669, 9.943, -8.488], [1.534, 8.066, -8.474], [3.102, 5.567, -7.64], [6.202, 5.57, -7.638], [3.117, 0.604, -7.625], [0.002, 0.603, -7.616], [0.01, 2.503, -7.627], [3.117, 2.505, -7.631], [3.098, 7.464, -7.606], [6.191, 7.467, -7.599], [3.108, 0.015, -5.819], [3.107, 8.062, -5.828], [3.107, 4.985, -5.828], [3.107, 3.087, -5.84], [6.212, 0.015, -5.816], [6.206, 8.063, -5.824], [6.21, 4.985, -5.827], [6.215, 3.087, -5.838], [1.553, 7.475, -4.931], [1.553, 5.576, -4.931], [1.553, 2.501, -4.931], [1.553, 0.602, -4.931], [4.659, 7.475, -4.931], [4.659, 5.576, -4.931], [4.659, 2.501, -4.931], [4.659, 0.602, -4.931], [4.659, 0.014, -3.138], [4.659, 8.062, -3.138], [4.659, 4.988, -3.138], [4.659, 3.089, -3.138], [1.553, 0.014, -3.138], [1.553, 8.062, -3.138], [1.553, 4.988, -3.138], [1.553, 3.089, -3.138], [3.106, 7.475, -2.242], [3.106, 5.576, -2.242], [3.106, 2.501, -2.242], [3.106, 0.602, -2.242], [6.212, 7.475, -2.242], [6.212, 5.576, -2.242], [6.212, 2.501, -2.242], [6.212, 0.602, -2.242], [6.212, 0.014, -0.448], [6.212, 8.062, -0.448], [6.212, 4.988, -0.448], [6.212, 3.089, -0.448], [3.106, 0.014, -0.448], [3.106, 8.062, -0.448], [3.106, 4.988, -0.448], [3.106, 3.089, -0.448], [4.659, 7.475, 0.448], [4.659, 5.576, 0.448], [4.659, 2.501, 0.448], [4.659, 0.602, 0.448], [1.553, 7.475, 0.448], [1.553, 5.576, 0.448], [1.553, 2.501, 0.448], [1.553, 0.602, 0.448], [1.553, 0.014, 2.242], [1.553, 8.062, 2.242], [1.553, 4.988, 2.242], [1.553, 3.089, 2.242], [4.659, 0.014, 2.242], [4.659, 8.062, 2.242], [4.659, 4.988, 2.242], [4.659, 3.089, 2.242], [6.212, 7.475, 3.138], [6.212, 5.576, 3.138], [6.212, 2.501, 3.138], [6.212, 0.602, 3.138], [3.106, 7.475, 3.138], [3.106, 5.576, 3.138], [3.106, 2.501, 3.138], [3.106, 0.602, 3.138], [3.106, 0.014, 4.931], [3.106, 8.062, 4.931], [3.106, 4.988, 4.931], [3.106, 3.089, 4.931], [6.212, 0.014, 4.931], [6.212, 8.062, 4.931], [6.212, 4.988, 4.931], [6.212, 3.089, 4.931], [1.557, 7.469, 5.821], [1.553, 5.575, 5.841], [1.552, 2.505, 5.817], [1.552, 0.606, 5.809], [4.656, 7.473, 5.829], [4.66, 5.573, 5.85], [4.66, 2.506, 5.829], [4.657, 0.606, 5.826], [1.547, 9.952, 7.569], [4.655, 9.964, 7.598], [1.558, 4.99, 7.629], [4.664, 4.982, 7.642], [1.554, 3.097, 7.617], [1.562, 8.053, 7.634], [4.657, 8.061, 7.646], [4.659, 3.084, 7.649], [0.014, 0.612, 8.464], [3.077, 0.593, 8.477], [0.007, 7.442, 8.497], [3.087, 2.501, 8.507], [3.11, 5.581, 8.55], [0.02, 2.515, 8.522], [3.109, 7.465, 8.547], [6.221, 5.555, 8.57], [0.02, 9.926, 10.198], [3.05, 9.926, 10.226], [0.028, 8.046, 10.294], [3.074, 5.017, 10.338], [3.059, 3.122, 10.313], [0.041, 3.104, 10.363], [0.055, 4.993, 10.386], [3.106, 8.053, 10.427], [4.64, 0.646, 10.894], [4.638, 2.561, 11.134], [1.528, 0.616, 11.155], [4.675, 5.589, 11.246], [1.579, 5.6, 11.288], [4.736, 7.525, 11.308], [1.513, 7.438, 11.292], [1.576, 2.54, 11.352], [4.652, 0.437, 12.587], [4.339, 5.046, 12.912], [1.344, 0.195, 12.886], [2.08, 5.404, 13.517], [5.78, 8.693, 13.634], [4.352, 2.528, 13.588], [3.793, 7.376, 13.944], [0.07, 4.047, 13.873], [1.312, 2.158, 14.275], [3.214, 9.725, 14.298], [5.72, 6.166, 14.772], [1.469, 7.583, 14.679], [5.356, 0.817, 15.066], [3.051, 3.806, 15.136], [1.137, 9.77, 15.93], [3.252, 6.233, 15.92], [5.26, 3.342, 15.943], [3.241, 1.501, 16.27], [4.942, 8.471, 16.345], [1.195, 4.722, 16.172], [5.288, 5.799, 17.141], [1.263, 2.499, 17.015], [2.891, 8.911, 17.37], [3.39, 4.076, 17.671], [5.572, 1.138, 17.521], [1.098, 7.268, 17.102], [5.949, 3.813, 18.395], [1.887, 0.815, 18.641], [3.503, 6.713, 18.521], [3.93, 2.126, 18.836], [6.234, 8.981, 18.434], [1.593, 5.346, 18.558], [5.974, 6.601, 19.447], [1.883, 3.251, 19.831], [4.15, 9.457, 19.415], [4.203, 4.493, 20.224], [5.957, 1.637, 20.155], [1.821, 8.265, 19.781], [6.321, 4.059, 21.081], [1.534, 0.369, 21.06], [3.942, 7.154, 20.861], [3.488, 1.675, 21.178], [5.877, 8.789, 21.258], [1.948, 5.797, 20.936], [5.68, 6.147, 22.042], [1.064, 2.309, 22.493], [3.306, 9.081, 22.038], [2.889, 3.89, 22.161], [5.263, 0.813, 22.529], [1.348, 7.559, 22.494]]}, "structure_relaxed_in_r2scan": {"lattice_angstrom": [[6.212, 0.0, 0.0], [0.0, 9.947, 0.0], [-2.216, -1.538, 39.403]], "species": ["Ru", "Ru", "Ru", "Ru", "Ru", "Ru", "Si", "Si", "Si", "Ru", "Ru", "Ru", "Si", "Si", "Ru", "Ru", "Ru", "Si", "Si", "Al", "N", "Al", "Al", "N", "Al", "N", "N", "N", "Al", "N", "Al", "N", "N", "Al", "Al", "Al", "N", "Al", "N", "N", "Al", "Al", "N", "N", "N", "N", "N", "Al", "Al", "Al", "Al", "Al", "N", "Al", "N", "Al", "N", "Al", "N", "Al", "N", "Al", "N", "Al", "N", "Al", "N", "Al", "N", "Al", "N", "Al", "N", "Al", "N", "Al", "N", "Al", "N", "Al", "N", "Al", "N", "Al", "N", "Al", "N", "Al", "N", "Al", "N", "Al", "N", "Al", "N", "Al", "N", "Al", "N", "Al", "N", "Al", "N", "Al", "N", "Al", "N", "Al", "N", "Al", "N", "Al", "N", "Al", "N", "Al", "N", "Al", "N", "Al", "N", "Al", "N", "Al", "N", "Al", "N", "Al", "N", "Al", "N", "Al", "Al", "Al", "Al", "N", "N", "N", "N", "N", "N", "Al", "Al", "N", "Al", "Al", "N", "Al", "Al", "N", "Al", "N", "N", "Al", "N", "N", "Al", "N", "N", "N", "Al", "Al", "Al", "Si", "Si", "Si", "Ru", "Ru", "Ru", "Si", "Si", "Ru", "Ru", "Ru", "Si", "Si", "Si", "Ru", "Ru", "Ru", "Ru", "Ru", "Ru", "Si", "Si", "Si", "Ru", "Ru", "Ru", "Ru", "Ru", "Ru", "Si", "Si", "Si", "Ru", "Ru", "Ru", "Ru", "Ru", "Ru", "Si", "Si", "Si", "Ru", "Ru", "Ru", "Ru", "Ru", "Ru", "Si", "Si", "Si"], "cartesian_positions_angstrom": [[1.002, 5.077, -16.368], [5.499, 7.992, -16.1], [3.316, 1.305, -15.929], [3.491, 6.283, -15.771], [1.136, 9.847, -15.644], [5.383, 2.852, -15.532], [1.352, 7.237, -15.071], [3.643, 4.002, -14.414], [5.298, 0.484, -14.695], [1.588, 2.822, -14.562], [3.456, 8.972, -14.388], [5.843, 5.117, -13.978], [4.634, 7.035, -13.866], [1.698, 0.646, -13.514], [2.067, 5.533, -13.559], [0.354, 8.419, -13.286], [3.84, 1.772, -13.244], [6.006, 2.952, -12.982], [2.565, 7.646, -12.682], [6.205, 5.06, -11.341], [3.175, 3.051, -11.236], [3.082, 4.933, -11.293], [3.122, 0.123, -11.212], [0.02, 3.111, -11.213], [0.036, 9.946, -11.135], [6.203, 8.113, -11.108], [3.04, 8.145, -11.078], [4.636, 5.586, -10.384], [1.613, 2.532, -10.372], [1.526, 5.576, -10.317], [4.647, 7.473, -10.33], [1.568, 0.651, -10.288], [4.693, 0.616, -10.301], [4.674, 2.513, -10.326], [1.486, 7.462, -10.219], [4.656, 4.994, -8.564], [1.561, 3.088, -8.544], [1.542, 4.976, -8.531], [4.649, 8.055, -8.519], [4.675, 3.099, -8.53], [1.559, 9.974, -8.501], [4.666, 9.951, -8.505], [1.541, 8.076, -8.462], [3.104, 5.569, -7.636], [6.2, 5.574, -7.63], [3.117, 0.608, -7.619], [0.002, 0.608, -7.615], [0.01, 2.508, -7.635], [3.116, 2.511, -7.639], [3.102, 7.466, -7.612], [6.196, 7.47, -7.605], [3.108, 0.015, -5.827], [3.108, 8.062, -5.824], [3.107, 4.985, -5.837], [3.107, 3.087, -5.836], [6.212, 0.015, -5.825], [6.207, 8.063, -5.82], [6.209, 4.984, -5.834], [6.214, 3.086, -5.833], [1.553, 7.475, -4.931], [1.553, 5.576, -4.931], [1.553, 2.501, -4.931], [1.553, 0.602, -4.931], [4.659, 7.475, -4.931], [4.659, 5.576, -4.931], [4.659, 2.501, -4.931], [4.659, 0.602, -4.931], [4.659, 0.014, -3.138], [4.659, 8.062, -3.138], [4.659, 4.988, -3.138], [4.659, 3.089, -3.138], [1.553, 0.014, -3.138], [1.553, 8.062, -3.138], [1.553, 4.988, -3.138], [1.553, 3.089, -3.138], [3.106, 7.475, -2.242], [3.106, 5.576, -2.242], [3.106, 2.501, -2.242], [3.106, 0.602, -2.242], [6.212, 7.475, -2.242], [6.212, 5.576, -2.242], [6.212, 2.501, -2.242], [6.212, 0.602, -2.242], [6.212, 0.014, -0.448], [6.212, 8.062, -0.448], [6.212, 4.988, -0.448], [6.212, 3.089, -0.448], [3.106, 0.014, -0.448], [3.106, 8.062, -0.448], [3.106, 4.988, -0.448], [3.106, 3.089, -0.448], [4.659, 7.475, 0.448], [4.659, 5.576, 0.448], [4.659, 2.501, 0.448], [4.659, 0.602, 0.448], [1.553, 7.475, 0.448], [1.553, 5.576, 0.448], [1.553, 2.501, 0.448], [1.553, 0.602, 0.448], [1.553, 0.014, 2.242], [1.553, 8.062, 2.242], [1.553, 4.988, 2.242], [1.553, 3.089, 2.242], [4.659, 0.014, 2.242], [4.659, 8.062, 2.242], [4.659, 4.988, 2.242], [4.659, 3.089, 2.242], [6.212, 7.475, 3.138], [6.212, 5.576, 3.138], [6.212, 2.501, 3.138], [6.212, 0.602, 3.138], [3.106, 7.475, 3.138], [3.106, 5.576, 3.138], [3.106, 2.501, 3.138], [3.106, 0.602, 3.138], [3.106, 0.014, 4.931], [3.106, 8.062, 4.931], [3.106, 4.988, 4.931], [3.106, 3.089, 4.931], [6.212, 0.014, 4.931], [6.212, 8.062, 4.931], [6.212, 4.988, 4.931], [6.212, 3.089, 4.931], [1.558, 7.47, 5.83], [1.553, 5.576, 5.835], [1.552, 2.507, 5.827], [1.553, 0.609, 5.802], [4.654, 7.47, 5.836], [4.66, 5.57, 5.846], [4.659, 2.504, 5.838], [4.658, 0.604, 5.822], [1.549, 9.955, 7.572], [4.655, 9.965, 7.607], [1.559, 4.992, 7.635], [4.66, 4.983, 7.651], [1.552, 3.1, 7.616], [1.564, 8.056, 7.628], [4.652, 8.06, 7.638], [4.659, 3.084, 7.646], [0.017, 0.616, 8.458], [3.079, 0.604, 8.469], [0.005, 7.442, 8.5], [3.084, 2.511, 8.529], [3.108, 5.586, 8.545], [0.019, 2.517, 8.54], [3.105, 7.471, 8.57], [6.219, 5.554, 8.555], [0.026, 9.923, 10.201], [3.056, 9.936, 10.228], [0.023, 8.053, 10.258], [3.067, 5.029, 10.355], [3.053, 3.133, 10.318], [0.044, 3.109, 10.357], [0.052, 5.0, 10.389], [3.099, 8.069, 10.42], [4.649, 0.646, 10.895], [4.639, 2.565, 11.143], [1.535, 0.61, 11.136], [4.674, 5.606, 11.23], [1.567, 5.628, 11.272], [4.742, 7.549, 11.305], [1.49, 7.47, 11.314], [1.572, 2.527, 11.38], [4.665, 0.429, 12.602], [4.351, 5.086, 12.913], [1.403, 0.158, 12.883], [2.103, 5.394, 13.526], [5.822, 8.673, 13.638], [4.346, 2.537, 13.58], [3.817, 7.372, 13.948], [0.055, 4.064, 13.87], [1.307, 2.173, 14.206], [3.271, 9.742, 14.33], [5.74, 6.188, 14.75], [1.51, 7.595, 14.658], [5.408, 0.857, 15.046], [3.043, 3.791, 15.141], [1.159, 9.775, 15.916], [3.267, 6.245, 15.934], [5.258, 3.331, 15.923], [3.277, 1.511, 16.299], [4.977, 8.469, 16.345], [1.19, 4.707, 16.172], [5.296, 5.8, 17.124], [1.246, 2.452, 16.923], [2.91, 8.882, 17.36], [3.388, 4.09, 17.671], [5.581, 1.117, 17.517], [1.125, 7.258, 17.102], [5.941, 3.785, 18.372], [1.871, 0.821, 18.618], [3.488, 6.675, 18.544], [3.926, 2.119, 18.825], [6.228, 8.981, 18.461], [1.561, 5.314, 18.564], [5.96, 6.591, 19.412], [1.873, 3.235, 19.832], [4.13, 9.484, 19.405], [4.18, 4.497, 20.212], [5.948, 1.616, 20.164], [1.833, 8.235, 19.764], [6.301, 4.065, 21.053], [1.522, 0.329, 21.034], [3.956, 7.129, 20.866], [3.473, 1.672, 21.153], [5.862, 8.776, 21.233], [1.935, 5.804, 20.938], [5.701, 6.135, 22.063], [1.07, 2.275, 22.472], [3.309, 9.08, 22.007], [2.879, 3.872, 22.139], [5.253, 0.811, 22.503], [1.326, 7.568, 22.495]]}}], "notes_on_the_results": {"notes": ["the search could add or remove atoms at the chemical potentials given, as if from a reservoir, and the interface energy includes what that gained; had the two crystals been their only source, with pure elements left over, the same cells would give 2.62 J/m², or less if those elements reacted in turn"]}, "run_times": ["structure search with the learned potential PET-MAD, 2 runs (213 to 229 atoms): 1,247 to 1,272 s each on 16 vCPUs (AMD EPYC).", "r²SCAN relaxation in our DFT code, 2 runs (213 to 229 atoms): 418 to 875 s each on 16 vCPUs (AMD EPYC).", "r²SCAN single point in our DFT code (229 atoms): 1,768 s on 16 vCPUs (AMD EPYC).", "r²SCAN single point in our DFT code (213 atoms): 287 s on 16 vCPUs (AMD EPYC)."]}